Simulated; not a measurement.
{"formula": "C9H10CuN6O", "space_group": "P-1", "property": "magnetic ground state among collinear orders", "method": {"name": "r²SCAN+rVV10", "program": "dft", "known_error": "On insulators without a U in our tests, it told rightly whether a magnet has a net moment or is an antiferromagnet in 124 of 135, missed measured ordered moments by 0.4 μB on average, and gave an order to 9 of 22 that really have none. Its competing phases and elements may have used any of our builds. Put on one zero, their energies agreed within 0.13 meV per atom in nine of ten, but about one magnetic run in fifty ended in another state."}, "notes": ["The moments are spins alone, and a site's is that within a sphere whose radius is about 0.4 of its atom's shortest bond.", "A label such as N5 counts that element's sites, in the structure's order.", "r²SCAN makes azides too stable beside N₂. So an azide can seem stable though the real one would release energy by giving off N₂.", "r²SCAN binds monovalent Cu in oxides too weakly against divalent Cu and the metal, by about 0.1 eV for each Cu atom in our test against measurement. So it makes Cu₂O unstable against CuO and Cu, though the real one is stable.", "Without a U, the gap in r²SCAN+rVV10 of a compound with moments on an open d shell can be several times too narrow."], "caution": "Some of these results are doubtful; see the notes after them.", "structure": {"cell": {"a": 7.058, "b": 8.732, "c": 9.684, "alpha": 65.44, "beta": 70.66, "gamma": 80.3}, "sites": [["Cu", "2i", 0.1687, 0.0652, 0.0315], ["C", "2i", 0.0193, 0.5941, 0.7515], ["C", "2i", 0.0797, 0.3084, 0.1473], ["C", "2i", 0.306, 0.9662, 0.4182], ["C", "2i", 0.3383, 0.8318, 0.3709], ["C", "2i", 0.4239, 0.8957, 0.8099], ["C", "2i", 0.4219, 0.5466, 0.2566], ["C", "2i", 0.427, 0.1043, 0.3266], ["C", "2i", 0.4612, 0.2983, 0.8228], ["C", "2i", 0.4911, 0.8387, 0.2341], ["O", "2i", 0.014, 0.1629, 0.1876], ["N", "2i", 0.0485, 0.8457, 0.1323], ["N", "2i", 0.0456, 0.2093, 0.7296], ["N", "2i", 0.1373, 0.27, 0.5982], ["N", "2i", 0.2352, 0.378, 0.0217], ["N", "2i", 0.3073, 0.2698, 0.9478], ["N", "2i", 0.3927, 0.0248, 0.855], ["H", "2i", 0.0291, 0.352, 0.3562], ["H", "2i", 0.0215, 0.5372, 0.1851], ["H", "2i", 0.1816, 0.6033, 0.7172], ["H", "2i", 0.1897, 0.9623, 0.5261], ["H", "2i", 0.2471, 0.7221, 0.4388], ["H", "2i", 0.2619, 0.5746, 0.2979], ["H", "2i", 0.3259, 0.7905, 0.8858], ["H", "2i", 0.4059, 0.2102, 0.3611], ["H", "2i", 0.4663, 0.4594, 0.3618], ["H", "2i", 0.4473, 0.4846, 0.1746]], "relaxed_in": "r²SCAN+rVV10", "starting_structure": "a measured one from the Crystallography Open Database"}, "values": {"magnetic_order": "ferromagnetic", "kind_of_order_is_decided_in_this_method": false, "net_moment_μB_per_formula_unit": 1.0, "magnetisation_T": 0.046, "site_moments_μB": {"Cu": 0.61, "O": 0.07, "N5": 0.07, "N6": 0.05}, "list_of_orders": [{"order": "spins opposed in none of the Cu–Cu pairs at 3.13 Å, all at 4.52 Å, all at 7.40 Å and none at 8.20 Å", "energy_meV_per_magnetic_atom": -0.1}, {"order": "spins opposed in none of the Cu–Cu pairs at 3.13 Å, all at 4.52 Å, none at 7.40 Å and none at 8.20 Å", "energy_meV_per_magnetic_atom": -0.1}, {"order": "spins opposed in none of the Cu–Cu pairs at 3.13 Å, none at 4.52 Å, none at 7.40 Å and all at 8.20 Å", "energy_meV_per_magnetic_atom": -0.1}, {"order": "spins opposed in none of the Cu–Cu pairs at 3.13 Å, all at 4.52 Å, none at 7.40 Å and all at 8.20 Å", "energy_meV_per_magnetic_atom": 0.0}, {"order": "parallel spins", "energy_meV_per_magnetic_atom": 0}, {"order": "spins opposed in all of the Cu–Cu pairs at 3.13 Å, all at 4.52 Å, all at 7.40 Å and none at 8.20 Å", "energy_meV_per_magnetic_atom": 0.1}]}, "ground_state": {"method": "r²SCAN+rVV10", "program": "dft", "energy_above_hull_meV_per_atom": 276}, "notes_on_the_results": {"notes": ["By their coarse meshes of k-points, the list's energies can be several meV off.", "The lowest orders that were compared lie within 1 meV per magnetic atom of each other, so in this method the crystal would order only below about 10 K, if at all, unless other pairs of spins couple more strongly.", "Its volume ends 10% smaller and its cell's a ends 7% shorter than in the measured structure from which it began. The calculation leaves out thermal and zero-point expansion.", "The magnetic order is undecided, since the lowest states are too close to rank with confidence. One of them has opposed spins and no net moment, and the values are for another.", "This is the lowest state found from 22 collinear starts. The list's distances and energies, per Cu, are from rougher runs with fewer k-points, on the structure relaxed from parallel spins. With the full k-points, and relaxed only where that promised a gain, the best other state lies within 0.1 meV per Cu of it. The list leaves out further states, from 0.0 up."]}}